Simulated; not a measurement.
{"formula": "Ca2MgSe3", "space_group": "Immm", "property": "refractive index and optical absorption", "method": {"name": "r²SCAN by independent particles, moved to HSE06's gap, without excitons, local fields, phonons or spin–orbit coupling", "program": "dft", "known_error": "In our tests on 54 crystals with direct gaps over 1.2 eV, it missed the refractive index measured below the gap by 3% on average, while Abbe numbers were about a quarter too high, and absorption near the edge was often only half the measured."}, "notes": ["The onsets share the error of HSE06's gap. In our tests on 150 semiconductors to which it gave 1 to 4 eV, HSE06 missed the measured gap by 0.3 eV on average, and was up to about 1 eV too narrow in ionic ones.", "The remaining notes are on the crystal's structure and ground state.", "The gap in r²SCAN is typically 20 to 30% too narrow, by our tests."], "caution": "Some of these results are doubtful; see the notes after them.", "structure": {"cell": {"a": 4.074, "b": 5.842, "c": 12.25}, "sites": [["Ca", "4i", 0, 0, 0.3323], ["Mg", "2a", 0, 0, 0], ["Se", "2d", 0.5, 0, 0.5], ["Se", "4j", 0.5, 0, 0.1553]], "relaxed_in": "r²SCAN", "starting_structure": "a calculated one from the Alexandria database"}, "values": {"refractive_index_at_long_wavelengths": 2.33, "electronic_permittivity": 5.45, "refractive_index_at_589_nm": 2.46, "refractive_index_at_589_nm_by_polarisation": {"along a": 2.46, "along b": 2.46, "along c": 2.47}, "birefringence_at_long_wavelengths": 0.005, "birefringence_at_589_nm": 0.008, "abbe_number": 14, "onset_of_direct_absorption_at_1_per_μm_eV": 3.45, "onset_above_band_gap_eV": 0.22, "onset_of_direct_absorption_at_10_per_μm_eV": 4.1, "direct_absorption_at_589_nm_per_μm": 0, "efficiency_of_an_ideal_solar_cell_0.5_μm_thick_by_direct_absorption_percent": 1.4}, "ground_state": {"method": "r²SCAN", "program": "dft", "energy_above_hull_meV_per_atom": 35, "magnetic_order": "none"}, "notes_on_the_results": {"notes": ["Every transition is moved up by 0.17 eV, which makes the least direct gap 3.38 eV, as in HSE06. The band gap in HSE06 is 3.23 eV, and without phonons nothing is absorbed between the two.", "The transition across r²SCAN's least direct gap, at Γ, is allowed: its Kane energy 2|p|²/m is 2.85 eV, as a mean over polarisations (0.00 along a, 8.5 along b and 0.00 along c). Another strong transition lies only 0.05 eV higher, and isn't counted.", "The polarisations' onsets lie close together: their spread, from where one reaches 1 per μm to where all do, is 0.06 eV.", "Up to 10 eV, the mean ε₂, smoothed, has peaks of 8.9 at 4.7 eV and 9.3 at 7.1 eV.", "Spin–orbit coupling, which is left out, narrows the least direct gap by 0.13 eV, and may move the onsets by as much."]}, "run_times": {"this_property": ["HSE06 single point with band energies (6 atoms, 72 k-points, bands at 1 k-point): 10 s on 16 vCPUs (AMD EPYC).", "r²SCAN single point with independent-particle optics, 2 runs (6 atoms, 128 k-points): 11 s (1 k-point for the optics, 23 empty bands) and 51 s (38 empty bands) on 4 vCPUs (AMD EPYC).", "Together these used 6.8 vCPU-minutes."]}}